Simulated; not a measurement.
{"formula": "Bi2NiMnO6", "space_group": "C2/c", "property": "a calculation that gave no result", "of": {"calculation": "magnetocrystalline anisotropy", "settings": {"functional": "r2SCAN", "self-consistent": false}}, "method": {"name": "magnetocrystalline anisotropy, for the crystal as relaxed in r²SCAN+U (U = 2.4 eV on Ni and 1.7 eV on Mn)", "program": "dft"}, "notes": ["The remaining notes are on the crystal's structure and ground state.", "In our tests on oxides, the gap in r²SCAN with a U missed measured ones by 0.5 eV on average, and was about as often too wide as too narrow.", "r²SCAN+U can choose the wrong magnetic order, or give one to a crystal that really has none."], "caution": "The crystal's structure or ground state is in some doubt; see the notes after the results.", "structure": {"cell": {"a": 9.479, "b": 5.432, "c": 9.583, "beta": 107.8}, "sites": [["Bi", "8f", 0.1324, 0.2206, 0.6248], ["Ni", "4e", 0, 0.2379, 0.25], ["Mn", "4c", 0.25, 0.25, 0], ["O", "8f", 0.0912, 0.1938, 0.0819], ["O", "8f", 0.1512, 0.0382, 0.8426], ["O", "8f", 0.1604, 0.4648, 0.3862]], "relaxed_in": "r²SCAN+U (U = 2.4 eV on Ni and 1.7 eV on Mn)", "starting_structure": "a calculated one from the Materials Project"}, "ground_state": {"method": "r²SCAN+U", "program": "dft", "energy_above_hull_meV_per_atom": 15, "magnetic_order": "ferromagnetic"}, "notes_on_the_results": {"notes": ["The anisotropy is not settled, since the spins' response to spin–orbit coupling comes out unstable. An unstable response may be the method's fault, or the calculated collinear order may be no minimum.", "The remaining notes are on the crystal's structure and ground state.", "The crystal's relaxation began in space group C2 with 20 atoms in the primitive cell, and ended within 0.03 Å of the higher symmetry of space group C2/c.", "The gap depends on the magnetic order: on the k-points of the final runs in r²SCAN+U, an order with opposed spins at +13.3 meV per Ni or Mn atom has a gap about 0.3 eV wider than the given order's."]}, "run_times": {"this_calculation": ["r²SCAN single point with force-theorem magnetic anisotropy, stopped by an error, 3 runs (20 atoms, 50 k-points, spin-polarised): 33 to 57 s each on 16 vCPUs (AMD EPYC), summing to 2.1 min."]}}